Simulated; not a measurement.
{"formula": "CaAlTaO5", "space_group": "C2/c", "property": "vacancy", "of": {"defect": "Ca vacancy", "charge": 0}, "method": {"name": "r²SCAN supercell, relaxed in a fixed cell", "program": "dft", "known_error": "In 25 pure metals the vacancy's energy was 0.3 eV from the measured one on average and up to 1.1 eV off, and five vacancies other than O's in compounds with a gap were 0.2 to 1.1 eV too low; no alloy or metallic compound was checked, and of magnetic compounds only two oxides, whose O vacancies were 0.3 and 0.9 eV too high."}, "notes": ["It is in a supercell of 80 atoms that repeats every 10.3 Å.", "In the compound the chemical potential of Ca is at most its element's, and wherever it is lower, the vacancy costs less by as much.", "Only the neutral defect was calculated, though in a crystal with a gap a charged one may cost less.", "The values leave out spin–orbit coupling.", "The remaining notes are on the crystal's structure and ground state.", "In a wide-gap oxide of Ti, V, Nb, Ta, Mo or W, the gap in r²SCAN is typically 0 to 15% below the measured edge of absorption, by our tests."], "caution": "Some of these results are doubtful; see the notes after them.", "structure": {"cell": {"a": 6.719, "b": 8.939, "c": 7.368, "beta": 114.4}, "sites": [["Ca", "4e", 0, 0.3325, 0.25], ["Al", "4e", 0, 0.6835, 0.25], ["Ta", "4a", 0, 0, 0], ["O", "4e", 0, 0.0744, 0.25], ["O", "8f", 0.1037, 0.2038, 0.6128], ["O", "8f", 0.1913, 0.4419, 0.9127]], "relaxed_in": "r²SCAN", "starting_structure": "a calculated one from the Materials Project"}, "values": {"formation_energy_with_its_atom_put_in_its_element_eV": 10.69, "element_as": "fcc Ca (space group Fm-3m)", "change_of_net_moment_muB": 0.0}, "ground_state": {"method": "r²SCAN", "program": "dft", "energy_above_hull_meV_per_atom": 7, "magnetic_order": "none"}, "notes_on_the_results": {"notes": ["With no atom moved, it would take 11.98 eV in a run without spin, and perhaps far less with spin.", "Relaxing moves the nearest atoms: 7 O by between 0.44 Å inwards and 0.41 Å outwards. That counts only the distance from the site, and the whole move is up to 1.74 Å. The distances that shorten by 0.4 Å or more, to under 3.6 Å, are 1 Al–Ca from 3.69 to 3.14 Å, 1 Ca–O from 3.38 to 2.58 Å, 1 O–O from 2.73 to 1.48 Å, 1 Ca–O from 3.91 to 2.73 Å, 2 Ca–O from 3.38 to 2.94 Å, 1 Al–O from 4.27 to 2.84 Å and 4 more, which may include new bonds. One further Ca atom moves by 0.6 Å.", "The crystal's gap in r²SCAN is 4.49 eV, and the vacancy leaves 2.0 electrons in it, about 0.3 eV above the valence band. Its empty levels lie down to about 0.1 eV under the conduction band.", "A learned potential (PET-OMat) gave DFT its first guess, and found no other low minimum by pushing the atoms around this vacancy. Four further starting structures for DFT had a new bond between two of the vacancy's anions. One of those gave the lowest form. Also relaxed: the same site from its first guess, at the same energy (its largest move is O's 0.40 Å and its shortest new contact is O–O at 2.41 Å); the same site from a starting structure with bonded anions, 0.26 eV higher (its largest move is O's 1.69 Å, its shortest new contact is O–O at 1.48 Å and its highest filled level lies about 0.7 eV above the valence band); the same site from a starting structure with bonded anions, 0.31 eV higher (its largest move is O's 1.06 Å, its shortest new contact is O–O at 1.49 Å and its highest filled level lies about 0.7 eV above the valence band); the same site from a starting structure with bonded anions, 0.55 eV higher."]}, "run_times": {"this_property": ["The learned potential PET-OMat, relaxations of a supercell with a vacancy (79 atoms, 1 defect position): 80 s on 16 vCPUs (AMD EPYC).", "r²SCAN relaxation in a fixed cell, 9 runs (8 k-points): from 34 s (79 atoms, 5 steps) to 3.1 min (79 atoms, spin-polarised, 15 steps) on 16 vCPUs (AMD EPYC), summing to 11 min.", "r²SCAN single point, 21 runs (79 atoms): from 21 s (8 k-points) to 1.8 min (3×3×3 k-mesh, spin-polarised) on 16 vCPUs (AMD EPYC), summing to 14 min.", "r²SCAN single point, 2 runs (16 atoms): 14 s (40 k-points) and 24 s (135 k-points) on 4 vCPUs (AMD EPYC).", "Together these used 7.3 vCPU-hours.", "Its runs, timed or not, include those on the perfect crystal, but not any shared ones behind its element's energy."]}}